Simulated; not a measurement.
{"formula": "VNi6Pt2", "space_group": "C2/m", "property": "magnetocrystalline anisotropy and orbital moments", "method": {"name": "r²SCAN with spin–orbit coupling, in the projected form, by second variation, summed by tetrahedra, without the spins' canting", "program": "dft", "known_error": "On 20 ferromagnetic metals in our tests, given their measured structures and orders, it had the measured easy direction for 16 and the anisotropy constant within a factor of two for 10, but another order can reverse its sign. r²SCAN has no unique form for spins that can tilt. On 60 random magnets with small cells, in the DFT code but with smearing, older PAW data and coarser k-meshes, the spin–orbit part in its multicollinear form, which we trust less, differed from the projected form's by a median of 21%, and had the other sign for 6."}, "notes": ["The anisotropy field is 2K/M, the magnetic hardness is √(K/μ₀M²), and the bound on the energy product is for a coercivity as large as that field.", "With so heavy an element, second variation can be a third off a self-consistent result.", "The anisotropy is for 0 K, and includes the dipolar energy. We haven't tested the orbital moments against measurements.", "The remaining notes are on the crystal's structure and ground state.", "r²SCAN can give a metal moments that are too large, or that the real one lacks, and can choose the wrong order."], "structure": {"cell": {"a": 10.875, "b": 3.581, "c": 5.797, "beta": 108.44}, "sites": [["V", "2a", 0, 0, 0], ["Ni", "4i", 0.1193, 0, 0.6849], ["Ni", "4i", 0.226, 0, 0.3268], ["Ni", "4i", 0.3301, 0, 0.9973], ["Pt", "4i", 0.4442, 0, 0.6732]], "relaxed_in": "r²SCAN", "starting_structure": "a calculated one from the Alexandria database"}, "values": {"anisotropy_constant_MJ_per_m3": 0.76, "anisotropy_energy_meV_per_magnetic_atom": 0.072, "easy_axis": "[0.22 0 1]", "hard_axis": "[1 0 −0.21]", "direction_is_clear_of_the_k_point_error": true, "anisotropy_field_T": 5.0, "magnetic_hardness_parameter": 2.58, "bound_on_the_energy_product_kJ_per_m3": 29, "spin_magnetisation_T": 0.38, "orbital_moments_μB": {"spins along [0.22 0 1]": {"V": -0.013, "Ni1": 0.032, "Ni2": 0.035, "Ni3": 0.025, "Pt": 0.045}, "spins along b": {"V": -0.014, "Ni1": 0.035, "Ni2": 0.037, "Ni3": 0.025, "Pt": 0.047}}}, "ground_state": {"method": "r²SCAN", "program": "dft", "energy_above_hull_meV_per_atom": 32, "magnetic_order": "ferrimagnetic"}, "notes_on_the_results": {"notes": ["In the calculated order, spins are parallel out to 2.53 Å, and opposed in all of the Ni1–V pairs at 2.55 Å and in all of the Ni3–V pairs at 2.57 Å. An element's sites are numbered as they come in the structure. The real crystal's pattern can be another.", "Spin–orbit coupling is added to the collinear state by second variation. In r²SCAN the spin moments within atomic spheres are V −0.46, Ni1 0.63, Ni2 0.69, Ni3 0.72, Pt 0.15 μB. The magnetic atoms are taken to be those of V, Ni1, Ni2 and Ni3.", "The easiest direction is [0.22 0 1]. Spins along b cost 0.072 meV per magnetic atom more, and along [1 0 −0.21], the hardest, 0.161. The barrier between the first two is K = 0.76 MJ/m³, to within about 0.07 from the k-points and how they are summed.", "In meV per magnetic atom, the energy along b less that along [0.22 0 1] is made of +0.067 from spin–orbit coupling in second variation with smearing, +0.006 from removing the smearing and +0.000 from the dipolar fields between the atoms (without a sample's shape). Half the change in each element's spin–orbit energy is V −0.004, Ni −0.031, Pt +0.095. That splits what two elements cause together equally between them, and would add up to the first part if second order were exact.", "Orbital moments are means over a site's atoms, projected on orthogonalised (Löwdin) atomic orbitals, in second variation, and positive where parallel to the atom's spin.", "The dipolar part is summed over the spin density of the run without spin–orbit coupling. It leaves out each atom's field on itself, taking an atom to be all the points that lie nearest to it.", "In its projected form, r²SCAN sees the spin density only along the direction that is being tested, so a tilt of the spins away from that direction has no exchange field. Symmetry lets the spins cant when they lie along some of these directions. The projected form leaves out the energy of that canting, which can exceed the whole anisotropy, and reverse its sign.", "The finest k-mesh has 11,664 points. The directions' energies are summed on it by tetrahedra, which have no smearing but converge more slowly with the k-mesh. The density, the spin and orbital moments and the elements' shares have a Gaussian smearing of 0.1 eV. The PAW data and the cutoff, of 627 eV, are the defaults of the DFT code."]}, "run_times": {"this_property": ["r²SCAN single point (9 atoms, 432 k-points, spin-polarised): 32 s on 8 vCPUs (Intel Xeon).", "NumPy and SciPy, dipolar sum over the spin density: 4 s on 8 vCPUs (Intel Xeon).", "r²SCAN single point with force-theorem magnetic anisotropy, continued from the converged state, 2 runs (9 atoms, 432 k-points, spin-polarised): 7.2 min (3,456-point k-mesh for the non-self-consistent bands) and 22 min (11,664-point k-mesh for the non-self-consistent bands) on 8 vCPUs (Intel Xeon).", "Together these used 4.0 vCPU-hours."]}}